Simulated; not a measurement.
{"formula": "K2Ag4S3", "space_group": "C2/m", "property": "point defect", "of": {"defect": "Ba on K's site", "site": ["K", "4i", 0.1679, 0, 0.3404]}, "method": {"name": "r²SCAN supercell at one k-point, searched from several starting structures in PBEsol, corrected for its size, and set against HSE06's band edges", "program": "VASP 6.6.1, with our DFT code for the band edges and the permittivity, and pydefect 0.10.1 for the correction"}, "notes": ["Only the nearest neighbours are listed, so longer bonds may be left out.", "The remaining notes are on the crystal's structure and ground state.", "r²SCAN puts Cu's and Ag's filled d levels too high, so such a compound's gap is typically 0.6 to 1.1 eV too narrow, and can close."], "caution": "Some of these results are doubtful; see the notes after them.", "values": {"host_band_gap_eV": 0.88, "stable_charges": [1, 0], "transition_levels": [{"charges": "+1/0", "above_valence_band_eV": 0.86, "below_conduction_band_eV": 0.02, "kind": "shallow donor"}], "formation_energy_with_fermi_level_at_valence_band_top_eV": {"+1": 0.17, "0": 1.02}, "formation_energy_with_fermi_level_in_mid_gap_eV": 0.61, "growth_for_these_energies": {"favours_the_defect": "most", "chemical_potentials_from_elements_at_0_K_eV": {"Ba": -4.58, "K": -1.83}, "in_equilibrium_with": ["elemental Ag", "solid K₃BaAg₇S₆ (structure by analogy)"]}}, "structure": {"cell": {"a": 17.573, "b": 4.265, "c": 11.586, "beta": 108.25}, "sites": [["K", "4i", 0.1679, 0, 0.3404], ["K", "4i", 0.3134, 0, 0.1587], ["Ag", "4i", 0.092, 0, 0.0111], ["Ag", "4i", 0.0888, 0, 0.5848], ["Ag", "4i", 0.4777, 0, 0.8677], ["Ag", "4i", 0.4868, 0, 0.6223], ["S", "4i", 0.0332, 0, 0.7753], ["S", "4i", 0.3378, 0, 0.886], ["S", "4i", 0.354, 0, 0.4595]], "relaxed_in": "r²SCAN", "starting_structure": "a measured one from the Crystallography Open Database"}, "ground_state": {"method": "r²SCAN", "program": "our DFT code", "energy_above_hull_meV_per_atom": 0, "magnetic_order": "none"}, "notes_on_the_results": {"notes": ["Charges from +1 to −1 were calculated, in a supercell of 54 atoms whose images lie 10.9 Å apart. There, at one mean-value k-point, away from Γ, VASP relaxed eleven defect structures with PBEsol, and then, with r²SCAN, the best at each charge that the defect held. A relaxation stops, often at its first step in the second functional, once it is predicted to gain under 4 meV more in the first or 8 meV in the second, and that gain is counted. One that runs out of steps may have up to 50 meV left. The size correction (after Kumagai and Oba) uses a static permittivity of 8 to 22 by axis, from our DFT code's perturbation theory with r²SCAN. That functional gives this crystal a direct gap of only 0.38 eV, so the permittivity is a rough one, from a coarse k-mesh that avoids the points of high symmetry. Of two sites it is on the one that is lowest at a charge of +1, by 0.23 eV in PBEsol. Its other charges were started only there, and on another site its levels may differ.", "Aligned by the mean electrostatic potential, HSE06's valence-band top lies 0.42 eV below r²SCAN's, and its conduction-band bottom 0.09 eV above r²SCAN's, whose gap is 0.37 eV with the supercell's settings. Unless it is said below, a deep level stays put while those edges move, so its depth changes by that edge's shift.", "The level (+1/0) is shallow: no deeper state of its electron was found by a search that began in PBEsol, and a hydrogen-like model with a calculated band mass of 0.32 free-electron masses binds it by roughly 0.022 eV.", "At a charge of +1, it has 6 S at 3.10 to 3.29 Å, 6 Ag at 3.62 to 3.72 Å and 1 K at 3.86 Å, where K had 6 S at 3.13 to 3.36 Å, 6 Ag at 3.52 to 3.63 Å and 1 K at 3.79 Å.", "At a charge of −1 the extra electrons spread widely from each of the search's usual starting structures that settled in PBEsol, whose conduction band lies too low. So four distorted starting structures were relaxed again at a k-point where that band lies 0.35 eV higher. None gave a settled structure with those electrons localised in the gap. A DX centre isn't ruled out."], "on_the_method": {"known_error": "Twenty donors' levels were 0.15 eV from measured ones on average, but the seven deeper than 0.1 eV were 0.4 off and the worst 1.4; formation energies were 0.5 eV off for Schottky and Frenkel pairs, nearly all in halides, and a like calculation of neutral oxygen vacancies was 0.8 eV off."}}, "run_times": {"this_property": ["Our DFT code, r²SCAN single point (18 atoms, 36 k-points): 22 s on 4 vCPUs (Intel Xeon).", "Our DFT code, HSE06 single point, 2 runs (18 atoms, 60 k-points): 3.1 to 3.4 min each on 32 vCPUs (Intel Xeon).", "Our DFT code, r²SCAN single point with band energies (18 atoms, 60 k-points, bands at 4 k-points): 51 s on 4 vCPUs (Intel Xeon).", "Our DFT code, r²SCAN DFPT permittivity and Born charges with their ground state (18 atoms, 25 k-points): 9.2 min on 16 vCPUs (Intel Xeon).", "Our DFT code, r²SCAN DFPT Γ-point phonons with their ground state (18 atoms, 25 k-points): 14 min on 16 vCPUs (AMD EPYC).", "pydefect, finite-size charge corrections, 10 runs: 2 to 4 s each on 4 vCPUs (Intel Xeon), summing to 27 s.", "Its runs, timed or not, include those on the perfect crystal, and any on an element, but not those behind its hull of competing phases."]}}